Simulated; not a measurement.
{"film": "amorphous In–Ga–Zn oxide (In:Ga:Zn = 10:1:1)", "defect": "one added H", "series": "Added H atoms in amorphous In–Ga–Zn oxide (In:Ga:Zn = 10:1:1), from site to site", "method": "Plane-wave PAW DFT in our DFT code, at the one k-point (¼, ¼, ¼) and at the film's own fixed lattice. r²SCAN found the structures, with the middle of a smooth cutoff at 330 eV in the searches and then at 540 eV. HSE06, DD-PBE0 and HISS are single points at those structures, at 510 eV. DD-PBE0 has 1/ε∞ = 0.25 of exact exchange, by the film's calculated ε∞, and HISS is a double range-separated hybrid. An even number of electrons was relaxed without spin, and then tested for a lower magnetic state in r²SCAN, but in the hybrids only at saddles with a narrow gap. \"HSE06, relaxed\" is no single point, but has each structure converged again in HSE06. At each charge DFT relaxed starting structures about the site, and for a full shell that stayed there a learned potential proposed more. The lowest form at the site was taken, which needn't be the lowest in the cell. Where hops were searched, it then settled, step by step, into any lower minimum that it reaches with its electrons kept, either over less than 0.2 eV or, if that minimum is no hop away, by a way no higher than its lowest hop. Values are for the settled form unless they say otherwise. H was searched throughout one sphere, of radius 3.5 Å about an O, so its forms lie at different places. At +1 it's a hydroxyl. At −1 it was searched as H⁻ on metal, and separately as a hydroxyl beside two electrons that metals trap within 4.2 Å of the H, and a level takes the lower of those in each method unless it says otherwise. That second search mostly began by drawing two metals together as the O between them made way. It had no learned potential, hops or settling, so how fast its form arises is unknown, and charge 0 wasn't started from it. A hop moves an O or H by over 1.5 Å to another site, or changes what an H is bonded to. It keeps any trapped electrons at every minimum and saddle on its way, and in r²SCAN has a barrier back of at least 0.15 eV. Its barrier is r²SCAN's highest saddle over the start, with no zero-point energy or correction for images. Where it has several, those within 0.1 eV of that one were tested too, and some lower ones, as where its prefactor is large. Its rate adds the waiting time over any of them that lengthens the wait by a quarter or more in some method. An untested one may still be the slowest. A rate is along that one way, and counts no time in any minimum but the start. A hop's end may fall further. A single hop may be undone, so these aren't the activation energies of diffusion. Climbing-image nudged elastic bands (NEBs) ran towards the likeliest neighbouring minima. A saddle was sought at each hump, and any that converged was relaxed down both sides, until saddles, or NEBs with no hump, joined the two ends, or a few rounds had run. The lowest hops found are given, with each sort of end in turn. Rates are from harmonic transition-state theory with quantum modes and no thermal expansion, times Skodje and Truhlar's tunnelling factor for a parabolic barrier. A prefactor is one saddle's rate divided by exp(−barrier/kT), so it includes the zero-point energy, which the barrier leaves out. Every method's rate has r²SCAN's prefactor, in which any other mode within 15 cm⁻¹ of zero counts as 15. The modes are the whole cell's, at the lower cutoff. Structures and charges are r²SCAN's. In, Ga and Zn count as bonded to O within 2.65, 2.35 and 2.5 Å, and to H within 2.45, 2.2 and 2.25. A bond to O is broken or made if it passes that by 0.15 Å on both sides. Coordinates are in Å from the O, the vacant site, the H or the middle of two H.", "film's_making": "The film is modelled by 7 cubic, periodic and stoichiometric cells of 177 atoms, with no surface and no hydrogen of their own. A learned potential cooled each from a melt, at 30 K/ps from 1,900 to 700 K, at no pressure. Most compositions were cooled more slowly, but those like this one then tend to crystallise. 1 more of this film's cells was dropped for beginning to crystallise. r²SCAN relaxed the cells to zero pressure, though a cube keeps a shear stress of about 1 GPa, and aged them: it put a vacancy (neutral, and +2) or a proton at each O, or a hydride beside each metal atom, relaxed, undid that and relaxed again, and kept any form that was over 0.04 eV lower with no O–O or metal–metal bond. A wider search can still find lower ones. A sputtered or ALD film isn't made so, and its structure may differ.", "known_errors": "At 34 sites r²SCAN's search was repeated with twice the effort and another seed. Of their 50 lowest barriers, 37 stayed within 0.05 eV. The rest moved by a median of 24%, and three several-fold, mostly as the defect began in another form. At the full cutoff and with opposite finite differences, 12 hops' r²SCAN prefactors moved by 0.08 of a decade (root mean square; 20%), but the harmonic approximation itself wasn't tested. Converged again in cells eight times as large, in r²SCAN at the lower cutoff, 61 barriers moved by 0.10 eV (root mean square; 12% of their mean), and most where the defect rearranges the film widely. Nine more had saddles whose filled level lay over r²SCAN's conduction edge or within 0.3 eV of it, and at least four of those ionised. Even with their electrons kept at the defect, the nine fell by 25% on average (17% in HSE06 at those structures), and two by over 75%. At the same structures, 31 r²SCAN barriers differed in VASP by 0.05 eV (root mean square; 6%). Against the RPA at the same structures, 36 barriers of defects with H were on average 12% lower in r²SCAN, and 7 to 8% in HSE06 and DD-PBE0, while HISS's scattered by 12%. For 24 of bare vacancies, the root mean square difference was 5% in HSE06 and DD-PBE0, 10% in r²SCAN and 14% in HISS. ", "lab_check": "We found no measurement of single hops in a film, or of H⁻'s, so only H⁺'s long-range diffusion was tested. For H⁺ in crystalline In₂O₃, HSE06's diffusivity at 450 °C was 6 times the measured one, within our bar of 30 times, but its activation energy was 44% (0.21 eV) too high, which misses our bar of 25%. In amorphous InGaZnO₄, HSE06's diffusivity (a geometric mean of eight cells) was off from four measured ones by a factor of 12 (from the logarithms' root mean square), within the bar of 30, being about 12 times too low at 100 °C and 19 times too high at 400. Its activation energy was 54% (0.44 eV) over the slope through those four, which misses the bar of 25%, and the other methods' were 46 to 68% over. The search was widened after the first comparison, in which HSE06 had a factor of 14 and 61%. The four are from one study, by way of a later paper's figure, of films rich in H whose ratio we took to be 1:1:1, and don't lie on one line: deuterium's slope up to 200 °C is 0.89 eV, and H's from 300 °C is 1.29. In crystalline ZnO, where we set no bar as measured slopes disagree, HSE06's diffusivity at 300 °C was about 85 times two measured ones, which traps may lower. Models of films' anneals and transistors' drift that were built on like calculations have missed their tests against measurements.", "cell": {"atoms": "In60 Ga6 Zn6 O105", "side_Å": 13.34, "film's_density_g/cm³": 6.57}, "site": "cell 1, site 137, an O that was chosen at random, apart from its cell's others", "charges": [{"charge": "+1", "start": {"hydrogen_is": "a hydroxyl", "hydrogen": [{"nearest_O_Å": 0.97, "next_O_Å": 1.91, "between_those_O_Å": 2.76, "nearest_O's_metals": "In at 2.08 Å (5 O), In at 2.13 Å (6 O)", "Bader_charge_e": 0.61}]}, "search": "54 relaxations at neighbouring places, 62 NEBs and 80 saddles", "hops": [{"hop": "the proton moves to another O", "found_by": "the search from cell 1, site 161, which reached this same start", "saddles_on_the_way": 4, "at_the_highest": "a rearrangement on the way", "H_moves_Å": [1.87], "film's_change": {"furthest_move": "In by 1.20 Å", "move_over_0.5_Å": "1 In, 1 Ga and 3 O", "bonds_broken": "2 In–O and 1 Ga–O", "bonds_made": "3 In–O and 1 Ga–O"}, "saddle": {"its_unstable_mode_moves_most": "Ga", "hydrogen": [{"nearest_O_Å": 1.001, "next_O_Å": 1.61, "between_those_O_Å": 2.59, "nearest_O's_metals": "In at 2.18 Å (6 O), In at 2.27 Å (6 O), Ga at 2.30 Å (5 O)", "Bader_charge_e": 0.6}], "atoms_within_3.5_Å_of_the_moving_H_xyz": "H 0.00 0.00 0.00; O 0.46 -0.16 0.88; O -0.37 0.40 -1.51; In 1.40 1.89 0.59; O 0.43 -2.28 -0.92; In 1.39 -0.80 -1.92; Ga 0.20 -2.44 0.86; In -1.09 0.22 2.35; O 2.31 0.87 -0.98; O -2.35 1.14 0.86; In -2.39 -0.11 -1.56; O -1.16 -2.04 2.04; O -0.22 2.34 2.13; O 0.04 3.21 -0.47; In -0.37 2.28 -2.45; O -2.74 -1.97 -0.54", "imaginary_wavenumber_cm⁻¹": 96}, "end": {"hydrogen_is": "a hydroxyl", "hydrogen": [{"nearest_O_Å": 0.975, "next_O_Å": 1.8, "between_those_O_Å": 2.77, "nearest_O's_metals": "In at 2.17 Å (6 O), In at 2.18 Å (6 O), In at 2.34 Å (6 O)", "Bader_charge_e": 0.6}]}, "end_over_the_start_eV": {"r²SCAN": 0.21, "HSE06": 0.25, "DD-PBE0": 0.25, "HISS": 0.32, "HSE06, relaxed": 0.26}, "barrier_eV": {"r²SCAN": 0.37, "HSE06": 0.37, "DD-PBE0": 0.37, "HISS": 0.45, "HSE06, relaxed": 0.39}, "barrier's_range_across_methods": {"eV": 0.08, "percent_of_their_mean": 20}, "zero-point_change_eV": 0.0, "rates": {"100 °C": {"prefactor_THz": 0.98, "log10_of_the_rate_per_second": {"r²SCAN": 6.9, "HSE06": 7.0, "DD-PBE0": 7.0, "HISS": 5.9, "HSE06, relaxed": 6.8}, "range_in_decades": 1.1, "H's_rate_over_D's": 1.0}, "250 °C": {"prefactor_THz": 0.92, "log10_of_the_rate_per_second": {"r²SCAN": 8.4, "HSE06": 8.4, "DD-PBE0": 8.4, "HISS": 7.6, "HSE06, relaxed": 8.2}, "range_in_decades": 0.8, "H's_rate_over_D's": 1.1}, "400 °C": {"prefactor_THz": 0.87, "log10_of_the_rate_per_second": {"r²SCAN": 9.1, "HSE06": 9.2, "DD-PBE0": 9.1, "HISS": 8.6, "HSE06, relaxed": 9.0}, "range_in_decades": 0.6, "H's_rate_over_D's": 1.1}}}, {"hop": "the proton moves to another O", "saddles_on_the_way": 3, "H_moves_Å": [2.58], "film's_change": {"furthest_move": "In by 1.33 Å", "move_over_0.5_Å": "1 In and 3 O", "bonds_broken": "1 In–O", "bonds_made": "2 In–O"}, "saddle": {"its_unstable_mode_moves_most": "In", "hydrogen": [{"nearest_O_Å": 1.012, "next_O_Å": 1.67, "between_those_O_Å": 2.68, "nearest_O's_metals": "In at 2.25 Å (6 O), In at 2.25 Å (6 O), In at 2.30 Å (6 O)", "Bader_charge_e": 0.6}], "moving_O's_metals": "In at 2.06 Å (5 O), In at 2.07 Å (6 O)", "atoms_within_3.5_Å_of_the_moving_O_xyz": "O 0.00 0.00 0.00; H -1.00 0.37 1.28; In -1.72 -0.87 -0.71; In 0.35 1.59 -1.29; O -1.54 0.62 2.10; O 0.86 2.61 0.67; O -1.88 0.79 -2.05; In 2.12 1.15 1.61; O 1.55 -0.75 2.40; O 2.96 0.09 -0.01; In 2.36 -1.79 -0.73; O 1.02 -2.88 0.29; O -1.00 -2.29 -2.07; O 0.94 0.56 -3.11; O -2.02 -2.67 0.48; Ga 1.05 -2.51 2.04; O -3.46 -0.05 0.06", "imaginary_wavenumber_cm⁻¹": 66}, "end": {"hydrogen_is": "a hydroxyl", "hydrogen": [{"nearest_O_Å": 0.978, "next_O_Å": 2.07, "between_those_O_Å": 3.05, "nearest_O's_metals": "In at 2.26 Å (6 O), In at 2.28 Å (6 O), In at 2.32 Å (6 O)", "Bader_charge_e": 0.57}]}, "end_over_the_start_eV": {"r²SCAN": 0.33, "HSE06": 0.31, "DD-PBE0": 0.31, "HISS": 0.33, "HSE06, relaxed": 0.32}, "barrier_eV": {"r²SCAN": 0.57, "HSE06": 0.53, "DD-PBE0": 0.54, "HISS": 0.59, "HSE06, relaxed": 0.55}, "barrier's_range_across_methods": {"eV": 0.06, "percent_of_their_mean": 11}, "zero-point_change_eV": 0.01, "rates": {"100 °C": {"prefactor_THz": 0.56, "log10_of_the_rate_per_second": {"r²SCAN": 4.1, "HSE06": 4.6, "DD-PBE0": 4.5, "HISS": 3.7, "HSE06, relaxed": 4.4}, "range_in_decades": 0.8, "H's_rate_over_D's": 1.1}, "250 °C": {"prefactor_THz": 0.53, "log10_of_the_rate_per_second": {"r²SCAN": 6.2, "HSE06": 6.6, "DD-PBE0": 6.5, "HISS": 6.0, "HSE06, relaxed": 6.5}, "range_in_decades": 0.6, "H's_rate_over_D's": 1.1}, "400 °C": {"prefactor_THz": 0.5, "log10_of_the_rate_per_second": {"r²SCAN": 7.4, "HSE06": 7.7, "DD-PBE0": 7.7, "HISS": 7.2, "HSE06, relaxed": 7.6}, "range_in_decades": 0.5, "H's_rate_over_D's": 1.1}}}, {"hop": "the proton moves to another O", "saddles_on_the_way": 4, "at_the_highest": "H turns on its O", "H_moves_Å": [2.65], "film's_change": {"furthest_move": "In by 1.30 Å", "move_over_0.5_Å": "1 In and 4 O", "bonds_broken": "2 In–O", "bonds_made": "2 In–O"}, "saddle": {"its_unstable_mode_moves_most": "H", "hydrogen": [{"nearest_O_Å": 0.971, "next_O_Å": 1.84, "between_those_O_Å": 2.67, "nearest_O's_metals": "Ga at 1.96 Å (4 O), In at 2.30 Å (6 O), In at 2.47 Å (6 O), In at 2.59 Å (6 O)", "Bader_charge_e": 0.58}], "atoms_within_3.5_Å_of_the_moving_H_xyz": "H 0.00 0.00 0.00; O -0.24 -0.17 0.93; O 1.26 0.87 -1.03; O -1.33 0.49 -1.69; In 0.43 2.14 0.39; Ga -0.68 -2.07 0.74; In 0.30 -0.76 -2.21; O -0.57 -2.23 -1.04; In -2.09 0.36 2.17; O -1.21 2.41 1.90; O 2.75 -0.96 1.55; In 1.27 -0.70 2.97; O 0.59 -2.62 1.94; O -2.15 -1.86 1.83; O 1.53 2.09 2.22", "imaginary_wavenumber_cm⁻¹": 557}, "end": {"hydrogen_is": "a hydroxyl", "hydrogen": [{"nearest_O_Å": 0.981, "next_O_Å": 1.89, "between_those_O_Å": 2.57, "nearest_O's_metals": "Ga at 1.94 Å (4 O), In at 2.33 Å (6 O), In at 2.39 Å (6 O)", "Bader_charge_e": 0.6}]}, "end_over_the_start_eV": {"r²SCAN": 0.55, "HSE06": 0.52, "DD-PBE0": 0.52, "HISS": 0.53, "HSE06, relaxed": 0.52}, "barrier_eV": {"r²SCAN": 0.79, "HSE06": 0.77, "DD-PBE0": 0.77, "HISS": 0.8, "HSE06, relaxed": 0.78}, "barrier's_range_across_methods": {"eV": 0.03, "percent_of_their_mean": 4}, "zero-point_change_eV": 0.0, "rates": {"100 °C": {"prefactor_THz": 1.6, "log10_of_the_rate_per_second": {"r²SCAN": 1.5, "HSE06": 1.8, "DD-PBE0": 1.8, "HISS": 1.4, "HSE06, relaxed": 1.7}, "range_in_decades": 0.4, "H's_rate_over_D's": 1.4}, "250 °C": {"prefactor_THz": 1.5, "log10_of_the_rate_per_second": {"r²SCAN": 4.6, "HSE06": 4.8, "DD-PBE0": 4.8, "HISS": 4.5, "HSE06, relaxed": 4.7}, "range_in_decades": 0.3, "H's_rate_over_D's": 1.4}, "400 °C": {"prefactor_THz": 1.5, "log10_of_the_rate_per_second": {"r²SCAN": 6.3, "HSE06": 6.4, "DD-PBE0": 6.4, "HISS": 6.2, "HSE06, relaxed": 6.4}, "range_in_decades": 0.2, "H's_rate_over_D's": 1.4}}}, {"hop": "the proton moves to another O", "saddles_on_the_way": 1, "H_moves_Å": [2.84], "film's_change": {"furthest_move": "In by 1.25 Å", "move_over_0.5_Å": "1 In and 4 O", "bonds_broken": "2 In–O", "bonds_made": "2 In–O"}, "saddle": {"its_unstable_mode_moves_most": "In", "hydrogen": [{"nearest_O_Å": 0.98, "next_O_Å": 1.96, "between_those_O_Å": 2.85, "nearest_O's_metals": "Ga at 2.02 Å (5 O), In at 2.26 Å (6 O), In at 2.40 Å (5 O)", "Bader_charge_e": 0.58}], "atoms_within_3.5_Å_of_the_moving_H_xyz": "H 0.00 0.00 0.00; O 0.49 -0.53 0.67; O -0.26 1.67 -0.98; O -2.18 -0.87 0.34; Ga 2.24 -0.75 -0.32; In -0.66 0.49 2.32; In -2.40 0.91 -0.69; O 2.20 0.83 -1.28; In -0.12 -2.77 0.06; In 0.60 0.75 -2.79; O -1.91 1.87 1.31; In 1.54 2.55 -0.16; O 1.65 -2.37 -0.83; O -1.71 -0.04 -2.51; O 0.78 2.37 1.89", "imaginary_wavenumber_cm⁻¹": 64}, "end": {"hydrogen_is": "a hydroxyl", "hydrogen": [{"nearest_O_Å": 1.006, "next_O_Å": 1.61, "between_those_O_Å": 2.61, "nearest_O's_metals": "Ga at 2.02 Å (5 O), In at 2.21 Å (6 O), In at 2.29 Å (5 O)", "Bader_charge_e": 0.61}]}, "end_over_the_start_eV": {"r²SCAN": 0.25, "HSE06": 0.27, "DD-PBE0": 0.27, "HISS": 0.36, "HSE06, relaxed": 0.29}, "barrier_eV": {"r²SCAN": 0.85, "HSE06": 0.9, "DD-PBE0": 0.9, "HISS": 1.02, "HSE06, relaxed": 0.9}, "barrier's_range_across_methods": {"eV": 0.18, "percent_of_their_mean": 19}, "zero-point_change_eV": -0.02, "rates": {"100 °C": {"prefactor_THz": 11.0, "log10_of_the_rate_per_second": {"r²SCAN": 1.6, "HSE06": 0.9, "DD-PBE0": 0.9, "HISS": -0.8, "HSE06, relaxed": 0.9}, "range_in_decades": 2.4, "H's_rate_over_D's": 0.9}, "250 °C": {"prefactor_THz": 10.0, "log10_of_the_rate_per_second": {"r²SCAN": 4.8, "HSE06": 4.4, "DD-PBE0": 4.3, "HISS": 3.2, "HSE06, relaxed": 4.3}, "range_in_decades": 1.7, "H's_rate_over_D's": 1.0}, "400 °C": {"prefactor_THz": 10.0, "log10_of_the_rate_per_second": {"r²SCAN": 6.7, "HSE06": 6.3, "DD-PBE0": 6.3, "HISS": 5.3, "HSE06, relaxed": 6.3}, "range_in_decades": 1.3, "H's_rate_over_D's": 1.0}}}], "notes": ["It also shifts to and from a neighbouring place, over less than 0.2 eV and with too low a barrier back to count as a hop."]}, {"charge": "−1", "start": {"hydrogen_is": "H on metal", "hydrogen": [{"nearest_O_Å": 2.429, "its_metals": "In at 1.89 Å (5 O), In at 1.95 Å (4 O), In at 2.44 Å (5 O)", "Bader_charge_e": -0.48}]}, "search": "22 relaxations at neighbouring places, 14 NEBs and 23 saddles", "ionising": "It can give electrons to the conduction band, as it becomes a hydroxyl. In r²SCAN the lowest such way found has its top 0.86 eV over the start. That is only an upper bound, and has no rate, since the band lies well over its true edge at this k-point. That way is lower than any hop that was found at this charge, so in r²SCAN it would probably ionise first.", "hops": [{"hop": "H moves among the metals", "saddles_on_the_way": 2, "H_moves_Å": [3.23], "film's_change": {"furthest_move": "O by 1.51 Å", "move_over_0.5_Å": "4 O", "bonds_broken": "3 In–O and 1 Zn–O", "bonds_made": "4 In–O"}, "saddle": {"its_unstable_mode_moves_most": "H", "hydrogen": [{"nearest_O_Å": 2.267, "its_metals": "Zn at 1.64 Å (3 O), In at 2.06 Å (5 O), In at 2.16 Å (5 O)", "Bader_charge_e": -0.46}], "atoms_within_3.5_Å_of_the_moving_H_xyz": "H 0.00 0.00 0.00; Zn -0.03 1.53 -0.59; In -1.01 -1.34 1.20; In 0.63 -1.41 -1.51; O -1.08 0.70 1.87; O -1.36 -1.78 -0.95; O 0.91 -2.26 0.48; O 1.80 1.71 0.00; O 0.66 0.57 -2.34; In 2.39 -0.50 1.06; O 2.63 -0.76 -1.01; Ga -2.54 -0.79 -1.85; O -1.17 3.01 -0.96", "imaginary_wavenumber_cm⁻¹": 113}, "end": {"hydrogen_is": "H on metal", "hydrogen": [{"nearest_O_Å": 2.445, "its_metals": "Zn at 1.70 Å (4 O), Ga at 1.89 Å (4 O)", "Bader_charge_e": -0.48}]}, "end_over_the_start_eV": {"r²SCAN": 0.45, "HSE06": 0.44, "DD-PBE0": 0.44, "HISS": 0.38, "HSE06, relaxed": 0.43}, "barrier_eV": {"r²SCAN": 1.06, "HSE06": 1.1, "DD-PBE0": 1.1, "HISS": 1.1, "HSE06, relaxed": 1.08}, "barrier's_range_across_methods": {"eV": 0.05, "percent_of_their_mean": 4}, "zero-point_change_eV": 0.01, "rates": {"100 °C": {"prefactor_THz": 1.5, "log10_of_the_rate_per_second": {"r²SCAN": -2.1, "HSE06": -2.7, "DD-PBE0": -2.7, "HISS": -2.7, "HSE06, relaxed": -2.4}, "range_in_decades": 0.6, "H's_rate_over_D's": 1.0}, "250 °C": {"prefactor_THz": 1.7, "log10_of_the_rate_per_second": {"r²SCAN": 2.1, "HSE06": 1.6, "DD-PBE0": 1.6, "HISS": 1.7, "HSE06, relaxed": 1.8}, "range_in_decades": 0.5, "H's_rate_over_D's": 1.0}, "400 °C": {"prefactor_THz": 1.8, "log10_of_the_rate_per_second": {"r²SCAN": 4.3, "HSE06": 4.0, "DD-PBE0": 4.0, "HISS": 4.0, "HSE06, relaxed": 4.2}, "range_in_decades": 0.4, "H's_rate_over_D's": 1.0}}}, {"hop": "H moves among the metals", "saddles_on_the_way": 3, "H_moves_Å": [3.05], "film's_change": {"furthest_move": "O by 1.65 Å", "move_over_0.5_Å": "4 O", "bonds_broken": "3 In–O", "bonds_made": "3 In–O and 1 Zn–O"}, "saddle": {"its_unstable_mode_moves_most": "H", "hydrogen": [{"nearest_O_Å": 2.004, "its_metals": "In at 1.74 Å (4 O), In at 2.30 Å (5 O)", "Bader_charge_e": -0.32}], "atoms_within_3.5_Å_of_the_moving_H_xyz": "H 0.00 0.00 0.00; In -0.93 -0.15 -1.46; O 0.77 -1.36 1.25; In 0.29 2.15 0.75; O -0.72 2.19 -1.19; O 2.18 1.37 0.44; O -0.23 0.92 2.51; In 1.15 -2.42 -0.49; In -0.98 -1.34 2.29; O -2.42 -1.41 -0.76; Zn 2.68 -0.42 1.19; O 0.69 -1.56 -2.49; O 2.91 -1.13 -0.59; In 2.76 0.92 -1.50", "imaginary_wavenumber_cm⁻¹": 124}, "end": {"hydrogen_is": "H on metal", "hydrogen": [{"nearest_O_Å": 2.414, "its_metals": "In at 1.78 Å (4 O), In at 2.11 Å (5 O)", "Bader_charge_e": -0.41}]}, "end_over_the_start_eV": {"r²SCAN": 0.71, "HSE06": 0.66, "DD-PBE0": 0.65, "HISS": 0.58, "HSE06, relaxed": 0.65}, "barrier_eV": {"r²SCAN": 1.29, "HSE06": 1.32, "DD-PBE0": 1.32, "HISS": 1.41, "HSE06, relaxed": 1.31}, "barrier's_range_across_methods": {"eV": 0.12, "percent_of_their_mean": 9}, "zero-point_change_eV": -0.04, "rates": {"100 °C": {"prefactor_THz": 16.0, "log10_of_the_rate_per_second": {"r²SCAN": -4.2, "HSE06": -4.6, "DD-PBE0": -4.6, "HISS": -5.9, "HSE06, relaxed": -4.6}, "range_in_decades": 1.7, "H's_rate_over_D's": 1.1}, "250 °C": {"prefactor_THz": 14.0, "log10_of_the_rate_per_second": {"r²SCAN": 0.7, "HSE06": 0.5, "DD-PBE0": 0.5, "HISS": -0.5, "HSE06, relaxed": 0.5}, "range_in_decades": 1.2, "H's_rate_over_D's": 1.1}, "400 °C": {"prefactor_THz": 14.0, "log10_of_the_rate_per_second": {"r²SCAN": 3.5, "HSE06": 3.3, "DD-PBE0": 3.3, "HISS": 2.6, "HSE06, relaxed": 3.3}, "range_in_decades": 0.9, "H's_rate_over_D's": 1.1}}}]}], "note_on_the_runs": "A run of rough relaxations has up to four, with the time of all and the steps of the longest.", "run_times": ["rough r²SCAN relaxations of a search, in our DFT code, 29 runs (178 atoms): 71 to 585 s each on 8 vCPUs (AMD EPYC, Intel Xeon).", "rough r²SCAN bands, with their saddles and descents, in our DFT code, 129 runs (178 atoms): 141 to 3,174 s each on 8 vCPUs (AMD EPYC, Intel Xeon).", "r²SCAN saddle search and single point, in our DFT code, 9 runs (178 atoms): 217 to 453 s each on 8 vCPUs (AMD EPYC).", "single points in HSE06, DD-PBE0, HISS, with the search for lower states, in our DFT code, 15 runs (178 atoms): 39 to 50 s each on one H200.", "HSE06 saddle search and single point, in our DFT code, 8 runs (178 atoms): 28 to 37 s each on one H200.", "r²SCAN relaxation and single point, in our DFT code, 7 runs (178 atoms): 189 to 274 s each on 8 vCPUs (AMD EPYC).", "HSE06 relaxation and single point, in our DFT code, 7 runs (178 atoms): 21 to 23 s each on one H200.", "the whole cell's rough r²SCAN force constants, by finite differences, in our DFT code, 11 runs (178 atoms): 190 to 245 s each on one H200."]}